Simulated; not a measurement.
{"reaction": "SiH3(OEt) → SiH3 + OEt", "what": "Loss of OEt from ethoxysilane as a radical, in the gas", "ligands": {"OEt": "ethoxo"}, "about": "Each species is calculated as one uncharged molecule in vacuum, in its lowest form found, whatever its form in a real solid, liquid or vapour. Molecules are chosen to fill series, and some have never been made.", "series": ["Loss of OEt from MH3(OEt) as a radical, in the gas", "Loss of X from SiH3X as a radical, in the gas", "Loss of OEt from Si(OEt)Z3 as a radical, in the gas"], "method": {"program": "The DFT code, in Gaussian basis sets, with all electrons and scalar relativity (X2C).", "structures": "Shapes, conformers and spins were searched with the learned potential OrbMol-v2. The lowest few of each spin were then relaxed in PBE0-D3(BJ), which also gave the harmonic vibrations. That used x2c-TZVPPall on C and H, and the energies' basis on other atoms.", "energies": "Single points on those structures, each with a search for lower electronic states, in x2c-TZVPPall (quadruple zeta from K on) with added diffuse functions, and with no counterpoise correction. Open shells are unrestricted, and so is a singlet where that lowers it. Each species has the spin that is lowest in ωB97M-V, which is the main method. ωB97M(2) is a double hybrid.", "CCSD(T)": "On restricted Hartree–Fock orbitals, in x2c-TZVPPall, plus MP2's change on going to x2c-QZVPPall with added diffuse functions. Hf to Hg instead have cc-pwCVTZ-PP and cc-pwCVQZ-PP, with core potentials. The valence is correlated, with any shells just under it, and the rest is frozen. It isn't extrapolated to a complete basis.", "thermal_terms": "An ideal gas at 1 bar, of rigid rotors with PBE0-D3(BJ)'s unscaled harmonic vibrations. The entropy of modes under about 100 cm⁻¹ is damped by Grimme's formula. Only one conformer counts, so entropies and free energies of floppy molecules are rough. All the methods share these terms, and the spin–orbit shift.", "charges_and_bond_orders": "Intrinsic charges and spin populations come from the DFT code's own form of intrinsic atomic orbitals, and bond orders are Wiberg–Mayer indices in similar orbitals.", "spin_orbit_coupling": "Only degenerate radicals' first-order lowering is counted, from their PBE0 orbitals, or for a free atom from the DFT code's built-in PBE atom."}, "check_against_measurements": "This reaction counts as unchecked, as the check had too few cases like it. On 36 measured main-group bond enthalpies (nearly all to H, halogens or alkyls, and none of them to Ga or In), ωB97M-V is off by a mean of 10 kJ/mol (3.1%), and passes the marks that were set beforehand.", "check_of_the_search": "Of 139 random reactions that were searched again, with 2.5 times the effort and other random starts, 0 of 263 species and 2 of 32 saddles came out over 4 kJ/mol lower. The largest fall in a barrier was 41 kJ/mol (13%). The reaction enthalpies moved by a mean of 0.1 kJ/mol (0.04%). That leaves out 1 whose repeat hadn't ended.", "products_less_reactants": {"enthalpy_at_298_K_kJ_per_mol": {"ωB97M-V": 457.7, "PBE0-D3(BJ)": 429.6, "r²SCAN-D4": 423.4, "ωB97M(2)": 462.9, "CCSD(T)": 463.6}, "agreement": "The 5 values agree on its sign. They span 40 kJ/mol, or 9% of ωB97M-V's.", "its_parts_kJ_per_mol": {"ωB97M-V electronic energy": 478.6, "spin–orbit shift": 0.0, "PBE0-D3(BJ) zero-point energy": -26.1, "heating to 298 K": 5.2}, "PBE0-D3(BJ)_entropy_at_298_K_J_per_mol_K": 172, "ωB97M-V_Gibbs_energy_at_1_bar_kJ_per_mol": {"298 K": 407, "500 K": 370, "700 K": 334}, "D3(BJ)_dispersion's_part_of_PBE0's_value_kJ_per_mol": 6.1}, "the_broken_bond_in_PBE0-D3(BJ)": {"ligand": "OEt", "distances_Å": {"Si–O": 1.642}, "bond_order": 0.79, "relaxed_force_constant_N_per_m": 470, "ligand's_intrinsic_charge_e": -0.45, "ligand's_Bader_charge_e": -0.82, "electronic_energy_to_part_the_unrelaxed_fragments_kJ_per_mol": 461, "their_relaxation_afterwards_kJ_per_mol": {"the rest": -1, "the ligand": -10}}, "ceilings_on_the_rate": {"method": "A rough ceiling, as no path was searched: the equilibrium constant, times the rate at which the two products would rejoin if every collision of hard spheres 5 Å across did so, and at most kT/h. A barrier to rejoining, a change of spin or the need to line up makes the real rate lower, perhaps by powers of ten. It's the forward rate alone, in the high-pressure limit, so a small molecule at a reactor's pressure can be far slower, and a surface far faster. The rates aren't checked against measurements, and an error of 10 kJ/mol changes one 8-fold at 300 °C. The methods share their entropies, whose error can be tenfold too, and isn't in the spread.", "200 °C": {"log10_of_the_rate_per_s": {"ωB97M-V": -31.5, "PBE0-D3(BJ)": -28.4, "r²SCAN-D4": -27.7, "ωB97M(2)": -32.0, "CCSD(T)": -32.1}, "spread_across_methods_in_powers_of_ten": 4.4, "in_ωB97M-V": {"set_by": "the products' parting", "ΔH_kJ_per_mol": 458, "log10_of_the_prefactor_of_exp(−ΔH/RT)_per_s": 19.1}}, "300 °C": {"log10_of_the_rate_per_s": {"ωB97M-V": -22.6, "PBE0-D3(BJ)": -20.1, "r²SCAN-D4": -19.5, "ωB97M(2)": -23.1, "CCSD(T)": -23.2}, "spread_across_methods_in_powers_of_ten": 3.7, "in_ωB97M-V": {"set_by": "the products' parting", "ΔH_kJ_per_mol": 458, "log10_of_the_prefactor_of_exp(−ΔH/RT)_per_s": 19.1}}, "400 °C": {"log10_of_the_rate_per_s": {"ωB97M-V": -16.4, "PBE0-D3(BJ)": -14.3, "r²SCAN-D4": -13.8, "ωB97M(2)": -16.8, "CCSD(T)": -16.9}, "spread_across_methods_in_powers_of_ten": 3.1, "in_ωB97M-V": {"set_by": "the products' parting", "ΔH_kJ_per_mol": 458, "log10_of_the_prefactor_of_exp(−ΔH/RT)_per_s": 19.1}}}, "species": [{"species": "SiH3(OEt)", "name": "ethoxysilane", "formula": "C2H8OSi", "spin": "singlet", "starts_relaxed": {"by the learned potential": 24, "by DFT, until clearly higher": 2}, "in_PBE0-D3(BJ)": {"bonds_to_the_centre": [{"ligand": "H", "count": 1, "distances_Å": {"Si–H": 1.479}, "bond_order": 0.95, "relaxed_force_constant_N_per_m": 290, "ligand's_intrinsic_charge_e": -0.13}, {"ligand": "H", "count": 2, "distances_Å": {"Si–H": 1.489}, "bond_order": 0.91, "relaxed_force_constant_N_per_m": 276, "ligand's_intrinsic_charge_e": -0.16}, {"ligand": "OEt", "count": 1, "distances_Å": {"Si–O": 1.642}, "bond_order": 0.79, "relaxed_force_constant_N_per_m": 470, "ligand's_intrinsic_charge_e": -0.45}], "angles_degrees": {"H–Si–H": [108, 110], "H–Si–O": [107, 111]}, "centre's_charge_e": {"intrinsic": 0.91, "Bader": 2.86}, "dipole_moment_D": 1.12, "highest_filled_level_eV": -8.11, "orbital_gap_eV": 7.93, "zero_point_energy_kJ_per_mol": 250.7, "entropy_at_298_K_J_per_mol_K": 325, "strongest_harmonic_infrared_bands_[cm⁻¹,km/mol]": [[950, 127], [983, 171], [1154, 235], [2196, 240], [2253, 104]], "atoms_Å": "Si 0.000 0.000 0.000; H -1.340 -0.482 -0.400; H 0.395 -0.595 1.307; H 1.016 -0.402 -1.012; C 0.594 3.884 0.494; C 1.006 2.434 0.476; O -0.103 1.635 0.109; H 0.242 4.193 -0.491; H -0.212 4.043 1.212; H 1.439 4.516 0.775; H 1.826 2.281 -0.238; H 1.372 2.130 1.465"}}, {"species": "SiH3", "name": "silyl radical", "formula": "H3Si", "spin": "doublet", "⟨S²⟩_in_ωB97M-V": 0.751, "starts_relaxed": {"by the learned potential": 16, "by DFT, until clearly higher": 3}, "in_PBE0-D3(BJ)": {"bonds_to_the_centre": [{"ligand": "H", "count": 3, "distances_Å": {"Si–H": 1.485}, "bond_order": 0.98, "relaxed_force_constant_N_per_m": 282, "ligand's_intrinsic_charge_e": -0.1}], "angles_degrees": {"H–Si–H": [111]}, "centre's_charge_e": {"intrinsic": 0.3, "Bader": 2.0}, "centre's_intrinsic_spin_population": 1.01, "dipole_moment_D": 0.01, "highest_filled_level_eV": -6.4, "orbital_gap_eV": 3.84, "zero_point_energy_kJ_per_mol": 55.4, "entropy_at_298_K_J_per_mol_K": 217, "strongest_harmonic_infrared_bands_[cm⁻¹,km/mol]": [[746, 54], [925, 114], [2195, 7], [2235, 209]], "atoms_Å": "Si 0.000 0.000 0.000; H 1.078 -0.775 -0.666; H 0.330 1.447 0.047; H -0.283 -0.531 1.358"}}, {"species": "OEt", "name": "ethoxyl radical", "formula": "C2H5O", "smiles": "CC[O]", "spin": "doublet", "⟨S²⟩_in_ωB97M-V": 0.754}], "run_times": ["search over shapes, conformers and spins, with the learned potential OrbMol-v2, 3 runs (4 to 12 atoms): 11 to 22 s each on 4 vCPUs (AMD EPYC).", "PBE0-D3(BJ) relaxations and vibrations, in the DFT code, 3 runs (4 to 12 atoms): 10 to 45 s each on 4 vCPUs (AMD EPYC).", "single points in four functionals, with PBE0's charges and bond orders, in the DFT code, 3 runs (4 to 12 atoms): 11 to 31 s each on 4 vCPUs (AMD EPYC).", "CCSD(T) in a triple-zeta basis, and MP2 in a quadruple-zeta one, in the DFT code, 2 runs (8 to 12 atoms): 21 to 27 s each on 8 vCPUs (AMD EPYC).", "CCSD(T) in a triple-zeta basis, and MP2 in a quadruple-zeta one, in the DFT code (4 atoms): 4 s on 4 vCPUs (AMD EPYC).", "PBE0-D3(BJ) single points of the two unrelaxed fragments, in the DFT code (8 atoms): 18 s on 4 vCPUs (AMD EPYC)."]}